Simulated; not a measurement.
{"formula": "CaRhIn4", "space_group": "Cmcm", "property": "optical response and colour of a metal", "method": {"name": "r²SCAN", "program": "dft", "known_error": "In our tests on 21 metals, its reflectance near 633 nm missed the measured one by 4 percentage points in the median, but by 19 to 28 in copper, TiN and AuAl₂, and in an earlier test by 38 in VN."}, "notes": ["The spectrum is that of independent particles, without local fields or spin–orbit coupling. The free electrons' damping isn't calculated, but taken as 0.1 eV. The transitions between bands are smeared by 0.1 eV, and their lifetimes, which would smooth peaks and dips, are left out.", "A reflectance is a flat surface's at normal incidence, and the colour is that of its mirror reflection in daylight. They and ε are means over polarisations. The film is free-standing and has that mean ε, and the sunlight is AM1.5G. The sphere is far smaller than the wavelength, and a value for a range is a mean over photon energy.", "The lowest plasmon is taken as the first energy at which ε₁ rises through zero with an ε₂ under 2, or under 5 if that zero is sharp. The strongest peak of energy loss can lie far higher. Over 8 eV ε₁ often grazes zero, so the plasmon can be many eV wide, and another zero could have counted. Its energy hasn't been tested against measurement."], "caution": "The crystal's structure or ground state is in some doubt; see the notes after the results.", "values": {"unscreened_plasma_energy_of_free_electrons_eV": 4.75, "least_unscreened_plasma_energy_over_polarisations_eV": 4.21, "polarisation_of_plasmon_and_onset": "along a", "lowest_plasmon_eV": 11.73, "interband_onset_eV": null, "reflectance_percent": {"450 nm": 58, "550 nm": 62, "633 nm": 67, "650 nm": 67}, "permittivity_at_633_nm": {"ε1": -10, "ε2": 20}, "interband_ε2": {"0.5 eV": 117, "0.75 eV": 51, "1 eV": 37, "1.25 eV": 30, "1.5 eV": 24, "2 eV": 18, "3 eV": 11, "5 eV": 5.3}, "plasmonic_quality_−ε1/ε2_at_633_nm": 0.53, "colour_CIELAB": {"L*": 84, "a*": 1, "b*": 5, "C*": 5}, "sunlight_absorbed_by_an_opaque_piece_percent": 32, "daylight_through_a_10_nm_film_percent": 25, "width_of_hyperbolic_range_eV": 0.0, "absorption_of_a_small_sphere_in_water_um2_per_um3": {"400 to 700 nm": 18, "700 to 1350 nm": 4.4}, "mean_interband_ε2_from_800_to_2500_nm": 44}, "structure": {"cell": {"a": 4.463, "b": 16.828, "c": 7.423}, "sites": [["Ca", "4c", 0, 0.3718, 0.25], ["Rh", "4c", 0, 0.7254, 0.25], ["In", "4a", 0, 0, 0], ["In", "4c", 0, 0.5677, 0.25], ["In", "8f", 0, 0.1848, 0.0485]], "relaxed_in": "r²SCAN", "starting_structure": "a calculated one from the Alexandria database"}, "ground_state": {"method": "r²SCAN", "program": "dft", "energy_above_hull_meV_per_atom": 26, "magnetic_order": "none"}, "notes_on_the_results": {"notes": ["The free electrons' plasma energy is 4.75 eV (5.7 along a, 4.2 along b and 4.2 along c). The plasmon is given for light polarised along a, where the crystal conducts best. With the transitions between bands, the lowest plasmon lies at 11.73 eV, where that polarisation's ε₁ rises through zero and ε₂, with the free electrons' part, is 0.54.", "For light polarised along a, the ε₂ of the transitions between bands is already over 1 at 0.3 eV, the lowest energy that is looked at, so no onset is given. A clear window, in which it stays under 1 just above the plasmon, is looked for only where the plasmon lies under 5 eV.", "At 633 nm, by axis, ε is −11 + 13i along a, −4.3 + 27i along b and −16 + 19i along c. Depending on the polarisation, it reflects 67% along a, 61% along b and 72% along c, a contrast of 11 points.", "The absorption of a small sphere of it in water has no strong, clear peak between 0.5 and 5 eV, but rises to 100 μm² per μm³ by 5 eV. The sphere's plasmon needs ε₁ near −3.5 and a small ε₂.", "From 1.67 eV to 1.87 eV, ε₁ is negative for one polarisation and positive for another. But to count as hyperbolic it has to be larger in size than ε₂ in both, and no such range is 0.05 eV wide. Within that stretch it comes nearest at 1.76 eV, where ε is −15 + 16i along a, 2.9 + 23i along b and −16 + 25i along c.", "The remaining notes are on the crystal's structure and ground state.", "The crystal lies 26 meV per atom above another structure of this formula, one from the Materials Project in space group Pmma."]}, "run_times": {"this_property": ["r²SCAN single point with independent-particle optics (12 atoms, 240 k-points, 120-point k-mesh for the optics, 180 bands, k·p interpolation between the k-points): 3.5 min on 4 vCPUs (Intel Xeon)."]}}